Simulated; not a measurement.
{"formula": "VCrIr3", "space_group": "P-1", "property": "altermagnetism and spin splitting", "method": {"name": "r²SCAN", "program": "dft", "known_error": "Its classing of a given order agreed with a second analysis for all 137 antiferromagnets in our tests, so it is as sure as the calculated order and structure."}, "notes": ["The values leave out spin–orbit coupling.", "The remaining notes are on the crystal's structure and ground state.", "r²SCAN puts the magnetic metals Cr, Fe and Co too low in energy beside many of their compounds, so one that has been made can seem unstable, most of all where that element is among its competing phases.", "r²SCAN can give a metal moments that are too large, or that the real one lacks, and can choose the wrong order."], "values": {"is_altermagnet": false, "largest_spin_moment_within_a_sphere_μB": 2.35}, "structure": {"cell": {"a": 4.611, "b": 5.324, "c": 6.082, "alpha": 101.73, "beta": 98.87, "gamma": 105.65}, "sites": [["V", "2i", 0.1153, 0.4502, 0.2038], ["Cr", "2i", 0.3136, 0.8648, 0.6088], ["Ir", "2i", 0.1004, 0.9451, 0.2038], ["Ir", "2i", 0.2823, 0.3544, 0.593], ["Ir", "2i", 0.4783, 0.7432, 0.9914]], "relaxed_in": "r²SCAN", "starting_structure": "a calculated one from the Alexandria database"}, "ground_state": {"method": "r²SCAN", "program": "dft", "energy_above_hull_meV_per_atom": 90, "magnetic_order": "antiferromagnetic"}, "notes_on_the_results": {"notes": ["In the calculated order, spins are opposed in all of the Cr–Cr pairs at 2.63 Å and in all at 3.75 Å. The real crystal's pattern can be another.", "It isn't an altermagnet, since an inversion takes one spin's atoms to the other's, which makes the two spins' bands the same at every k-point. None of the orders that were searched is one."]}}